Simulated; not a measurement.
{"formula": "AgAlCr4S8", "space_group": "F-43m", "property": "infrared spectrum", "method": {"name": "r²SCAN, from the harmonic vibrations at Γ and the Born charges, with those charges from Berry phases, and with the electronic permittivity in PBEsol+U (U = 2.8 eV on Cr)", "program": "dft", "known_error": "In our tests of r²SCAN on 200 measured infrared and Raman lines of 41 crystals, half of the frequencies were within 1.6% and nine in ten within 7%, soft ones worst, but no intensity was compared with a measurement; none of those tests was on a magnet."}, "notes": ["By symmetry, the optical modes are 3A1 + 3E, seen in Raman spectra alone; 7T2, seen in both Raman and infrared spectra; and 3T1, seen in neither.", "Only a few kinds of bond are examined in naming a mode's motion, so it may also stretch others.", "The magnetic order has less symmetry than the atoms, and the modes are averaged over its domains, so any splitting that it causes is left out.", "The lines are at their harmonic, transverse frequencies. Stability away from Γ wasn't calculated. Intensities are areas, averaged over directions and for a mole of the formula as it's written. A relative one has the largest as 100, and is null where symmetry forbids the line. Only the main shares of the kinetic energy are given.", "The remaining notes are on the crystal's structure and ground state.", "r²SCAN can choose the wrong magnetic order, or give one to a crystal that really has none."], "caution": "Some of these results are doubtful; see the notes after them.", "values": {"infrared_active_lines": 7, "strongest_line_cm-1": 397, "its_intensity_km_per_mol": 1983, "total_intensity_km_per_mol": 4216, "highest_polar_longitudinal_frequency_cm-1": 419, "lines": [{"frequency_cm-1": 95, "symmetry": "T2", "relative_intensity": 0, "raman_active": true, "kinetic_energy": "Ag 72%, S 16%"}, {"frequency_cm-1": 132, "symmetry": "T1", "relative_intensity": null, "raman_active": false, "kinetic_energy": "Cr 59%, S 41%"}, {"frequency_cm-1": 173, "symmetry": "T2", "relative_intensity": 0, "raman_active": true, "kinetic_energy": "S 41%, Cr 30%, Al 27%"}, {"frequency_cm-1": 197, "symmetry": "E", "relative_intensity": null, "raman_active": true, "kinetic_energy": "Cr 78%, S 22%"}, {"frequency_cm-1": 225, "symmetry": "T1", "relative_intensity": null, "raman_active": false, "kinetic_energy": "S 97%", "motion": "stretches Cr–S"}, {"frequency_cm-1": 242, "symmetry": "E", "relative_intensity": null, "raman_active": true, "kinetic_energy": "S 100%"}, {"frequency_cm-1": 245, "symmetry": "T2", "relative_intensity": 9, "raman_active": true, "kinetic_energy": "S 57%, Cr 33%"}, {"frequency_cm-1": 292, "symmetry": "A1", "relative_intensity": null, "raman_active": true, "kinetic_energy": "Cr 86%"}, {"frequency_cm-1": 299, "symmetry": "T2", "relative_intensity": 37, "raman_active": true, "kinetic_energy": "S 66%, Cr 25%", "motion": "stretches Cr–S"}, {"frequency_cm-1": 312, "symmetry": "T1", "relative_intensity": null, "raman_active": false, "kinetic_energy": "S 62%, Cr 38%", "motion": "stretches Cr–S"}, {"frequency_cm-1": 315, "symmetry": "E", "relative_intensity": null, "raman_active": true, "kinetic_energy": "S 78%, Cr 22%", "motion": "stretches Cr–S"}, {"frequency_cm-1": 336, "symmetry": "T2", "relative_intensity": 54, "raman_active": true, "kinetic_energy": "S 61%, Cr 37%", "motion": "stretches Cr–S"}, {"frequency_cm-1": 370, "symmetry": "A1", "relative_intensity": null, "raman_active": true, "kinetic_energy": "S 93%", "motion": "stretches Cr–S"}, {"frequency_cm-1": 382, "symmetry": "T2", "relative_intensity": 11, "raman_active": true, "kinetic_energy": "S 71%, Cr 28%", "motion": "stretches Cr–S"}, {"frequency_cm-1": 397, "symmetry": "T2", "relative_intensity": 100, "raman_active": true, "kinetic_energy": "Al 53%, S 45%", "motion": "stretches Al–S"}, {"frequency_cm-1": 403, "symmetry": "A1", "relative_intensity": null, "raman_active": true, "kinetic_energy": "S 93%", "motion": "stretches Cr–S"}]}, "structure": {"cell": {"a": 10.09}, "sites": [["Ag", "4a", 0, 0, 0], ["Al", "4c", 0.25, 0.25, 0.25], ["Cr", "16e", 0.628, 0.628, 0.628], ["S", "16e", 0.3816, 0.3816, 0.3816], ["S", "16e", 0.8607, 0.8607, 0.8607]], "relaxed_in": "r²SCAN", "starting_structure": "a calculated one from the Materials Project"}, "ground_state": {"method": "r²SCAN", "program": "dft", "energy_above_hull_meV_per_atom": 0, "magnetic_order": "antiferromagnetic"}, "notes_on_the_results": {"notes": ["Those differ slightly, which adds to the error of any difference between the runs, and can by itself fail a check.", "HSE06 gave no electronic permittivity. The response to a field didn't converge with the k-points of our usual mesh, and no finer one was run. So PBEsol stood in for HSE06, with a U of 2.8 eV on Cr. In our tests PBEsol+U's value was 8 to 34% above HSE06's in seven magnets, and 81% in one with a narrow gap, so it doesn't compare well with another crystal's in HSE06.", "The Born charges, as means over directions and each element's atoms, are 0.73 for Ag, 3.02 for Al, 2.20 for Cr and −1.57 for S. A line's dipole needn't follow from the mean Born charges, since their principal values run from 1.64 to 3.32 for Cr and from −2.34 to −0.71 for S. A flat surface's strongest phonon polariton, at which the permittivity is −1, lies at 416 cm⁻¹.", "The remaining notes are on the crystal's structure and ground state.", "In its magnetic order, a distortion strains the crystal by up to 0.2%, which is averaged out in the structure that is given.", "Without a U, the gap in r²SCAN of a compound with moments on an open d shell can be several times too narrow."]}, "run_times": {"this_property": ["r²SCAN finite-difference Γ-point phonons with their ground state (28 atoms, 36 k-points, spin-polarised): 8.8 min on 16 vCPUs (AMD EPYC).", "r²SCAN single point with Berry-phase polarisation, 17 runs (28 atoms, 48 k-points, spin-polarised): 22 to 46 s each on 16 vCPUs (AMD EPYC), summing to 10 min.", "HSE06 single point (28 atoms, 8 k-points, spin-polarised): 53 s on 16 vCPUs (AMD EPYC).", "HSE06 DFPT permittivity and Born charges with their ground state (28 atoms, 8 k-points, spin-polarised): 31 min on 32 vCPUs (AMD EPYC).", "PBEsol+U single point (28 atoms, 36 k-points, spin-polarised): 41 s on 4 vCPUs (AMD EPYC).", "PBEsol+U single point (28 atoms, 72 k-points, spin-polarised): 58 s on 4 vCPUs (AMD EPYC).", "PBEsol+U single point with band energies, 2 runs (28 atoms, 72 k-points, spin-polarised): 23 s (bands at 6 k-points) and 38 s (bands at 29 k-points) on 16 vCPUs (AMD EPYC).", "PBEsol+U DFPT permittivity and Born charges with their ground state (28 atoms, 8 k-points, spin-polarised): 1.7 min on 16 vCPUs (AMD EPYC).", "PBEsol+U DFPT permittivity and Born charges with their ground state (28 atoms, 75 k-points, further k-points of its own for the field's response, spin-polarised): 2.7 min on 16 vCPUs (AMD EPYC).", "Together these used 24 vCPU-hours."]}}